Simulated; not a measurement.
{"formula": "Mo", "space_group": "Im-3m", "property": "surface energy and work function", "of": {"face": "(1 1 0)", "termination": "Mo, with Mo at 2.23 Å beneath it as cut"}, "method": {"name": "r²SCAN on a slab", "program": "dft", "known_error": "In our r²SCAN tests, work functions were 0.2 eV too low on average and up to 0.7 (37 faces of 16 crystals), and five elements' mean surface energies within 21% of measurement; compounds' are untested."}, "notes": ["The surface stress is rough: in our test on one face of a metal, it went from 0.8 to 1.9 N/m with the mesh and the thickness.", "The cut breaks 57.0 Mo–Mo (2.73 to 3.15 Å) bonds per nm², for the two new faces together.", "The slab is bare and stoichiometric. A learned potential (PET-OMat) chose its cut and starting positions, from which r²SCAN relaxed it. A reconstruction may have been missed, and no other thickness was tried."], "values": {"surface_energy_J_per_m2": 3.04, "work_function_eV": 4.58, "tensile_surface_stress_averaged_over_directions_N_per_m": 3.0, "outer_atoms_move_out_from_slab_middle_A": {"Mo": -0.09}}, "measured": ["The measured work function is 4.6 ± 0.15 eV, at room temperature, by photoelectric yield, on a polycrystalline film (Eastman, Physical Review B, 1970).", "The measured work function is 4.45 eV, on the (100) face, on a single crystal (quoted by Tran et al., arXiv:1902.07811, 2019).", "The measured work function is 4.95 eV, on the (110) face, on a single crystal (quoted by Tran et al., arXiv:1902.07811, 2019).", "The measured work function is 4.52 eV, on the (111) face, on a single crystal (quoted by Tran et al., arXiv:1902.07811, 2019).", "The measured work function is 4.36 eV, on the (211) face, on a single crystal (quoted by Tran et al., arXiv:1902.07811, 2019).", "The measured mean surface energy is 3 J/m² (quoted by Gitzhofer et al., Materials, 2021).", "A measured value depends on the face, and on how clean and flat the surface was.", "Measured on Mo (Im-3m): mean surface energy 1.96 J/m² (solid at melting point).", "Measured on Mo (Im-3m): mean surface energy 1.96 J/m² (solid-vapor, at the melting point).", "Measured on Mo (bcc, Im-3m): mean surface energy 2.2 J/m².", "Measured: work function 4.95 eV ((110) face)."], "structure": {"cell": {"a": 3.151}, "sites": [["Mo", "2a", 0, 0, 0]], "relaxed_in": "r²SCAN", "starting_structure": "a measured one from the Crystallography Open Database", "slab": {"atoms": 7, "thickness_A": 15.6, "surface_cell": {"a": 2.73, "b": 2.73, "gamma": 109.5}}}, "ground_state": {"method": "r²SCAN", "program": "dft", "energy_above_hull_meV_per_atom": 0, "magnetic_order": "none"}, "run_times": {"this_property": ["The learned potential PET-OMat, screening and relaxations of candidate slabs, 3 runs (at most 112 atoms): from 15 s (1 face) to 25 s (7 faces) on 16 vCPUs, summing to 56 s.", "r²SCAN relaxation in a fixed cell, 4 runs (cell with vacuum): from 9 s (7 atoms, 196 k-points, 5 steps) to 55 s (20 atoms, 81 k-points, 4 steps) on 16 vCPUs, summing to 1.8 min.", "r²SCAN single point, 6 runs: from 11 s (1 atom, 12,000 k-points) to 25 s (1 atom, 13,260 k-points) on 4 vCPUs (AMD EPYC), summing to 1.9 min.", "r²SCAN single point, 2 runs (cell with vacuum): 11 s (12 atoms, 260 k-points) and 13 s (20 atoms, 169 k-points) on 16 vCPUs (AMD EPYC).", "Together these used 57 vCPU-minutes.", "These runs were for 4 cuts of its faces together."]}}